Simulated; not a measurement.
{"what": "the Mo 3d and O 1s XPS lines at a defect", "defect": "interstitial H", "place": "1.1 Å from the electrode's outer plane at interface 1", "stack": "amorphous Al₂O₃ between Mo(110) electrodes with 6.2 more O per nm²", "series": ["XPS lines: Interstitial H, in a stack of amorphous Al₂O₃ between Mo(110) electrodes with 6.2 more O per nm², by its depth", "XPS lines: Interstitials at interface 1, in a stack of amorphous Al₂O₃ between Mo(110) electrodes with 6.2 more O per nm², by the element", "XPS lines: Interstitial H at the interface, for amorphous Al₂O₃ between electrodes, by the electrode"], "model": "The clean cell has 259 atoms and an area of 112 Å², with sides of 10.3 and 10.9 Å. It repeats the electrode and the oxide with no vacuum, so it's a shorted capacitor with two interfaces, whose outer planes of metal are 19.3 Å apart. The electrode is 5 atomic planes of bcc Mo(110). It has r²SCAN's lattice. The oxide has 7 O atoms beyond its formula for each interface. So thin a glass lies partly in layers along the electrodes. The learned potential PET-MAD melted the oxide and cooled it over 19 ps to its bulk's density, with springs that kept the electrode whole and the layers from mixing. r²SCAN took one of 3 such stacks, in which less space charge was frozen than in the lowest, tried 14 local disturbances on it (none of the last round lowered it by over 0.06 eV), and relaxed its atoms and period. It is one model, and a real interface has many structures. A barrier comes from a straight line through the oxide's inner potentials, extended towards the metal, though in a glass they can bend. ", "method": "XPS binding energies by ΔSCF in VASP 6.6.1, with plane waves to 420 eV and PAW potentials, in the meta-GGA r²SCAN, the meta-GGA LAK and the GGA PBEsol, each self-consistent. A binding energy is the total energy with one core electron taken from one atom, less the ground state's, with the atoms held. The valence electrons relax about the hole. The hole is spherical and has no spin, and the other core electrons are frozen, so there are no multiplets, spin–orbit splittings, satellites or widths. The structures were relaxed beforehand in our DFT code's r²SCAN. The runs have the one k-point (¼, ¼, 0), 0.2 eV of Gaussian smearing and no spin. The electron goes to the Fermi level, so the cell stays neutral. The hole's periodic images are removed by this study's own model of a Gaussian charge between grounded plates, with the oxide's calculated optical permittivity. The metal's electrons screen the hole, partly on its own atom, whose gain is counted in the bands within about 1 eV of the Fermi level. Holes are made only in the metal and within about 5.5 Å of it, since in so small a cell a further one and its images can pull the oxide's conduction band down to the Fermi level. The defect has the lowest form that a search found near its site, from starts that were built by rule or proposed by learned potentials. It's named as it was built, and its bonds show what it became. Only a few of the added and near atoms have a hole. Most near ones were picked for a bond to an added atom or for the largest change of their potential in our DFT code, so they aren't typical. The Fermi level sets its charge. Its own images are removed by that model too, with the static permittivity and a charge that is fitted to the far atoms' levels. The PAW files are Al_GW, H, Mo_sv and O. Where mixing didn't settle, a run went on by direct minimisation, and any error from FEXCP is that first try's.", "known_errors": "Against measurements, this study's HSE06 values (r²SCAN's at metals) were off on average by 0.32 eV (28.4%) in 55 shifts of atoms at interfaces or defects (with the right sign in 50 of the 51 of 0.3 eV or more), 0.33 eV (12.1%) in 16 shifts between layers (with the right sign in 16 of the 16 of 0.3 eV or more) and 0.42 eV (42% of a typical shift of 1 eV) in 38 lines counted from another element's or from a metal's Fermi level. Our marks are 25% with nine right signs in ten for each of the first two groups, and 0.5 eV for the third. By those, the first misses. Without GeO₂'s values, whose miss led us to change Ge's PAW file, the first group was 0.29 eV (26.6%) off, and the first misses. 49 more measured values have no calculated one. A measured peak's assignment to a bonding is itself often inferred, and some were measured on another shell, as Ga's and Ge's 3d. Of the shifts in the first two groups, O's 12 were 0.50 eV (32.1%) off. As a test of the frozen core, HSE06's shifts between gas molecules were set against all-electron ΔSCF in PySCF: Mo 3d was, in one shift, 0.33 eV (7%) too large; O 1s was, on average over 15 shifts, 0.02 eV (1%) off. The oxide's binding energies include this model's interface dipole, and are probably too high: against 18 measurements, such stacks' barriers for electrons in our DFT code's HSE06 were 0.8 eV off on average (25%) with oxidised interfaces and 1.3 eV (42%) with stoichiometric ones, mostly too low. In r²SCAN, in two stacks on Ru, a 4 × 4 mesh of k-points lowered the metal's line by 0.12 to 0.13 eV, which can be most of a metal atom's shift, and six of the oxide's by up to 0.06 eV (6% of a shift of 1 eV). In four stacks, twice the area moved eight of the oxide's lines by −0.07 to +0.12 eV. It raised most those whose hole draws part of an electron into the oxide, as happens where the barrier is low. ", "conventions": "A shift is positive where the binding energy is higher, and counts from a layer's mean line in the clean stack: Mo 3d from that of the electrode and O 1s from that of the amorphous Al₂O₃. A mean line is that of the layer's regular inner atoms, with their mean initial state and the mean screening of up to three of them. In the oxide they are those 3 to 5.5 Å from the metal, which screens them more than it would a thick film, and so unevenly that this zero is uncertain by a few tenths of an eV. A shift's initial-state part is that of the core's Kohn–Sham level in the ground state, and its final-state part is the rest, which comes from how the hole is screened. Each binding energy is calculated as a difference from the same line in a gas, and put on an absolute scale by the measured Mo 3d₅/₂ at 233.9 eV in Mo(C₅H₅)₂H₂ (as given in Wiebelhaus, Inorg. Chem.) and O 1s at 539.9 eV in H₂O (as given in Huang, J. Chem. Theory Comput., 20, 7990, 2024). A shift uses no measured value. Bader charges are our DFT code's, in r²SCAN, without the hole. Atoms keep their numbers in the clean stack. A depth counts from the plane that divides two layers, which an interface's own atoms can lie on either side of. Added atoms follow the last. A change is an atom's binding energy with the defect, less its own in the clean stack. Places in Å count from the defect's centre, with z across the layers.", "mean_lines_of_the_clean_stack": [{"line": "Mo 3d", "layer": "electrode", "inner_atoms": 16, "of_which_a_hole_counts_in_the_mean": 1, "shift_eV": "the zero", "Mo 3d₅/₂ binding energy from the Fermi level, eV": {"r²SCAN": 228.07, "LAK": 228.12, "PBEsol": 228.13}, "standard_deviation_of_their_initial_state_shifts_in_PBEsol_eV": 0.01}, {"line": "O 1s", "layer": "amorphous Al₂O₃", "inner_atoms": 34, "of_which_a_hole_counts_in_the_mean": 3, "shift_eV": "the zero", "O 1s binding energy from the Fermi level, eV": {"r²SCAN": 531.95, "LAK": 531.96, "PBEsol": 531.96}, "standard_deviation_of_their_initial_state_shifts_in_PBEsol_eV": 0.45, "part of the line that is screening by the other layers, in the continuum model, eV": -0.55}], "the_same_atoms_in_the_clean_stack": [{"atom": "Mo78", "place": "in the electrode's outer plane at interface 1", "bonds_angstrom": {"O193": 2.126, "Mo67": 2.563, "Mo61": 2.635, "Mo79": 2.641, "Mo77": 2.774, "Mo64": 2.805, "Mo80": 3.053, "Mo63": 3.055, "Mo62": 3.227}, "bader_charge": 0.23, "Mo 3d shift, eV": {"r²SCAN": 0.01, "LAK": 0.01, "PBEsol": -0.01}, "parts_of_PBEsol's_shift_eV": {"initial_state": 0.08, "final_state": -0.09}, "Mo 3d₅/₂ binding energy from the Fermi level, eV": {"r²SCAN": 228.08, "LAK": 228.13, "PBEsol": 228.12}}, {"atom": "O216", "place": "1.4 Å outside the electrode's outer plane at interface 1", "bonds_angstrom": {"Al131": 1.869, "Mo77": 2.065, "Mo73": 2.066, "Mo72": 2.288}, "bader_charge": -1.34, "O 1s shift, eV": {"r²SCAN": -1.11, "LAK": -1.28, "PBEsol": -0.86}, "parts_of_PBEsol's_shift_eV": {"initial_state": 0.69, "final_state": -1.55}, "O 1s binding energy from the Fermi level, eV": {"r²SCAN": 530.84, "LAK": 530.68, "PBEsol": 531.09}}], "with_the_defect": [{"place": "1.1 Å outside the electrode's outer plane at interface 1", "new_bonds_angstrom": {"Mo67–H260": 2.09, "Mo77–H260": 1.99, "Mo78–H260": 1.89}, "atoms_with_a_hole": [{"atom": "Mo78", "which": "bonded to the added H", "place": "in the electrode's outer plane at interface 1", "bonds_angstrom": {"H260": 1.894, "O193": 2.139, "Mo79": 2.614, "Mo61": 2.642, "Mo64": 2.806, "Mo80": 3.048, "Mo63": 3.09, "Mo62": 3.214}, "bader_charge": 0.39, "Mo 3d shift, eV": {"r²SCAN": 0.12, "LAK": 0.13, "PBEsol": 0.09}, "parts_of_PBEsol's_shift_eV": {"initial_state": 0.15, "final_state": -0.06}, "Mo 3d₅/₂ binding energy from the Fermi level, eV": {"r²SCAN": 228.19, "LAK": 228.24, "PBEsol": 228.22}, "change_eV": {"r²SCAN": 0.11, "LAK": 0.11, "PBEsol": 0.1}, "parts_of_PBEsol's_change_eV": {"initial_state": 0.07, "final_state": 0.03}}, {"atom": "O216", "which": "2.9 Å from the defect's centre", "place": "1.4 Å outside the electrode's outer plane at interface 1", "bonds_angstrom": {"Al131": 1.868, "Mo73": 2.06, "Mo77": 2.088, "Mo72": 2.286}, "bader_charge": -1.34, "O 1s shift, eV": {"r²SCAN": -1.17, "LAK": -1.34, "PBEsol": -0.92}, "parts_of_PBEsol's_shift_eV": {"initial_state": 0.63, "final_state": -1.55}, "O 1s binding energy from the Fermi level, eV": {"r²SCAN": 530.78, "LAK": 530.62, "PBEsol": 531.04}, "change_eV": {"r²SCAN": -0.06, "LAK": -0.06, "PBEsol": -0.06}, "parts_of_PBEsol's_change_eV": {"initial_state": -0.07, "final_state": 0.01}}], "near_atoms_angstrom": {"H260": [0.0, 0.0, 0.0], "Mo78": [-1.0, 1.18, -1.1], "Mo77": [1.68, 0.29, -1.02], "Mo67": [-0.9, -1.46, -1.2], "Al131": [0.88, 1.85, 1.61], "O193": [-0.21, 2.64, 0.24], "O205": [-0.57, 1.09, 2.41], "O251": [-0.14, -2.72, 0.25], "O97": [-1.42, -1.18, 2.12], "O216": [2.19, 1.84, 0.28], "O248": [2.68, -0.91, 0.55], "Al142": [0.15, -0.56, 2.84], "Mo66": [1.71, -2.32, -0.93], "O144": [1.82, 0.52, 2.63], "Mo63": [0.34, -0.56, -3.28], "Al217": [-2.25, 0.41, 2.5], "Al113": [-1.63, -2.86, 1.39]}, "PBEsol's initial-state changes of the near atoms' lines, with no hole, eV": {"Mo78 3d": 0.07, "Mo77 3d": 0.02, "Mo67 3d": 0.06, "Al131 2p": 0.04, "O193 1s": 0.02, "O205 1s": -0.02, "O251 1s": 0.03, "O97 1s": 0.0, "O216 1s": -0.07, "O248 1s": 0.0, "Al142 2p": 0.0, "Mo66 3d": -0.01, "O144 1s": 0.01, "Mo63 3d": 0.02, "Al217 2p": -0.02, "Al113 2p": 0.01}}], "agreement_of_the_functionals_on_the_changes": {"margin": 0.1, "all methods": {"on_each_atom's_sign": {"agree": 0, "disagree": 0, "too_close_to_tell": 2}, "on_each_pair's_order": {"agree": 1, "disagree": 0}}, "LAK against r²SCAN": {"on_each_atom's_sign": {"agree": 1, "disagree": 0, "too_close_to_tell": 1}, "on_each_pair's_order": {"agree": 1, "disagree": 0}, "mean_difference": 0.0, "mean_absolute_difference_as_percent_of_the_mean_size": null, "mean_absolute_difference_in_changes_between_atoms_as_percent_of_their_mean_size": 0.0}, "PBEsol against r²SCAN": {"on_each_atom's_sign": {"agree": 0, "disagree": 0, "too_close_to_tell": 2}, "on_each_pair's_order": {"agree": 1, "disagree": 0}, "mean_difference": -0.005, "mean_absolute_difference_as_percent_of_the_mean_size": null, "mean_absolute_difference_in_changes_between_atoms_as_percent_of_their_mean_size": 5.9}}, "median minutes for one hole on 32 CPUs, with each functional starting from the last one's orbitals": {"PBEsol": 9.7, "r²SCAN": 5.4, "LAK": 5.8}, "run_times": ["single points of the ground state in VASP, in PBEsol, then r²SCAN, then LAK, 2 runs (259 to 260 atoms): 910 to 943 s each on 32 vCPUs (AMD EPYC).", "single points with a core hole in VASP, in PBEsol, then r²SCAN, then LAK, 8 runs (259 to 260 atoms): 802 to 1,702 s each on 32 vCPUs (AMD EPYC, Intel Xeon)."]}